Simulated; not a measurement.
{"formula": "IrSi2", "space_group": "Cmce", "property": "Bader charges", "method": {"name": "r²SCAN, with Bader's analysis of the density", "program": "our DFT code", "known_error": "In our tests on over 100 crystals, our DFT code's and VASP's mean charges of an element differed by 0.01 e in the median, and by about 0.3 e at most, in perchlorates, where our DFT code's match a calculation with all the electrons."}, "notes": ["Sites are numbered by element in the order of the structure's list, and are given only where an element's atoms differ by 0.05 e or more.", "A Bader charge is not an oxidation state: in a salt it's usually smaller, and in an alloy it also counts how the atoms share the space.", "Our own script averages the atoms' charges, and gives any maximum of the density on a bond between two like atoms of a non-metal or metalloid to those atoms.", "Electrons between the atoms, as in an electride, count as an atom's unless the density has a maximum there.", "The values leave out spin–orbit coupling."], "caution": "The crystal's structure or ground state is in some doubt; see the notes after the results.", "structure": {"cell": {"a": 11.135, "b": 5.632, "c": 5.621}, "sites": [["Ir", "8d", 0.1216, 0, 0], ["Si", "8e", 0.25, 0.2488, 0.25], ["Si", "8f", 0, 0.1473, 0.3528]], "relaxed_in": "r²SCAN", "starting_structure": "a guess, made by putting other elements into a known structure and scaling its cell"}, "values": {"mean_charges_e": {"Ir": -1.98, "Si": 0.99}, "charges_of_unlike_sites_e": {"Si1": 1.37, "Si2": 0.61}, "mean_basin_volumes_Å3": {"Ir": 21.6, "Si": 11.2}}, "ground_state": {"method": "r²SCAN", "program": "our DFT code", "energy_above_hull_meV_per_atom": 73, "magnetic_order": "none"}, "notes_on_the_results": {"notes": ["The remaining notes are on the crystal's structure and ground state.", "Another structure of this formula, one from the Materials Project in space group Fm-3m, lies 16 meV per atom below the crystal."]}, "run_times": {"this_property": ["Our DFT code, r²SCAN single point with Bader charges (12 atoms, 560 k-points): 13 s on 16 vCPUs (AMD EPYC)."]}}